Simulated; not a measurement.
{"series": "2 F at the O vacancy of amorphous In₃GaZn₂O₈ in a stack of amorphous HfO₂ on amorphous In₃GaZn₂O₈, by its depth at interface 1, amorphous In₃GaZn₂O₈ under amorphous HfO₂", "what_changes": "its depth, and with it the local bonds and strain, which differ from site to site", "about": "These values are gathered from the members' own records, and the series may have further members that aren't given here. A pair of members is compared in the methods that have both. The methods disagree on it if two put it in opposite orders, each by more than any stated margin, and it's otherwise too close to tell if one is within that margin. Signs are counted likewise. A percentage is null where the mean size is within the margin. Agreement between methods doesn't show that they're right.", "quantities": [{"quantity": "the binding energy against the free atoms or radicals, in eV, with the Fermi level at mid-gap in amorphous In₃GaZn₂O₈", "methods_and_checks": ["Plane-wave PAW DFT, with waves that fade out about a cutoff of 510 eV and end at 561, the one k-point (¼, ¼, ¼) and 0.01 eV of Gaussian smearing. The meta-GGA r²SCAN and the screened hybrid HSE06 each relaxed all the atoms, at a fixed lattice. The learned potential PET-MAD proposed the forms. Each defect is in its lowest held charge, and a group such as OH is whole unless a note says otherwise. A layer's band edges are calculated apart, in the same functional on a k-mesh, and lined up by the potential at its inner atoms. They are the bulk material's, and lack a thin layer's confinement, though a monolayer's are those of the lone sheet. A crystal's have r²SCAN's shift from spin–orbit coupling, which nothing else has, and a glass's lie in the tails of its bands. Against 10 measured activation energies of H₂'s reaction with dangling bonds and of the H's loss, with zero-point terms, HSE06 was 0.35 eV off on average (16% of their size). That missed our marks, but beat predicting no change between like cases. The others' mean misses were: HISS 0.36 eV (17%), r²SCAN 0.39 eV (18%). At the Si and Ge of a channel, its barriers counted from H₂ in the gas were on average 0.33 eV too low (21%), and its energies to free an H atom 0.48 eV too high (18%). Some of the measured barriers count from H₂ dissolved in the oxide, which could move that first error by 0.1 eV (6%) either way. Those are all in Si, SiGe, SiC or SiO₂, and no other material's, passivant's or step's energy was checked. r²SCAN's anharmonic X–H stretches were on average 2.6% from 12 measured ones, some of them on free surfaces. That failed our check, as it did no better between like cases than predicting no change. Against 10 measured levels of dangling bonds at Si and SiC under SiO₂, HSE06 was 0.58 eV off on average (28% of the gap). That failed our check, as it did no better between like cases than predicting no change. On Si its +1/0 levels were on average 0.31 eV too low (28%), and its 0/−1 levels 0.13 eV too high (12%). On SiC those of a C adatom over a second-layer C, which may not be the measured centre, were 2.01 eV too high (62%). Against 46 measured levels of main-group defects in bulk crystals, placed in the middle of such stacks' channels, HSE06 gave a value for 43, and was 0.13 eV off on average (7% of the gap). That missed our marks, but beat predicting no change between like cases. Against 24 measured levels of transition metals placed likewise, HSE06 was 0.18 eV off on average (13% of the gap). That passed our check. Against 9 measured levels in insulators, which are less surely assigned, HSE06 gave a value for 7, and was 0.54 eV off on average (8% of the insulator's calculated gap), mostly too low. That missed our marks, but beat predicting no change between like cases. Against 36 measured valence offsets at insulators, HSE06 was 0.73 eV off on average (36% of their size), mostly too low. That missed our marks, but beat predicting no change between like cases. HSE06's isotropic hyperfine couplings were a median of 22% from 9 measured ones. That missed our marks, but beat predicting no change between like cases."], "members": [{"member": "at a depth of 0.5 Å (O257, which was bonded to one Ga, one Hf and one Zn)", "note": "At mid-gap HSE06 has the charge +2 when bare, and 0 with the passivant.", "HSE06": 8.27, "HISS": 8.47, "r²SCAN": 9.57}, {"member": "at a depth of 2.9 Å (O227, which was bonded to two Ga and two In)", "note": "At mid-gap HSE06 has the charge +2 when bare, and 0 with the passivant. Bare: In HSE06's charge +2 the atoms that have moved or rebonded reach nearly or right across the cell, so that form may need its own periodic images. Bare: In HSE06's charge +2 the stack has rebonded well beyond the defect, and an atom over 5 Å away has moved by over 1 Å. Its energy and levels include that rearrangement.", "HSE06": 6.49, "HISS": 6.84, "r²SCAN": 7.82}, {"member": "at a depth of 6.4 Å (O65, which was bonded to two In, one Ga and one Zn)", "note": "At mid-gap HSE06 has the charge +2 when bare, and 0 with the passivant.", "HSE06": 4.96, "HISS": 4.97, "r²SCAN": 6.45}], "agreement": {"margin": 0.05, "all methods": {"on_each_member's_sign": {"agree": 3, "disagree": 0}, "on_each_pair's_order": {"agree": 3, "disagree": 0}}, "HISS against HSE06": {"on_each_member's_sign": {"agree": 3, "disagree": 0}, "on_each_pair's_order": {"agree": 3, "disagree": 0}, "mean_difference": 0.187, "mean_absolute_difference_as_percent_of_the_mean_size": 2.8, "mean_absolute_difference_in_changes_between_members_as_percent_of_their_mean_size": 10.3}, "r²SCAN against HSE06": {"on_each_member's_sign": {"agree": 3, "disagree": 0}, "on_each_pair's_order": {"agree": 3, "disagree": 0}, "mean_difference": 1.37, "mean_absolute_difference_as_percent_of_the_mean_size": 20.9, "mean_absolute_difference_in_changes_between_members_as_percent_of_their_mean_size": 5.7}}}, {"quantity": "the energy that passivation takes up, in eV, with atoms exchanged with their elements and the Fermi level at mid-gap in amorphous In₃GaZn₂O₈", "methods_and_checks": ["Plane-wave PAW DFT, with waves that fade out about a cutoff of 510 eV and end at 561, the one k-point (¼, ¼, ¼) and 0.01 eV of Gaussian smearing. The meta-GGA r²SCAN and the screened hybrid HSE06 each relaxed all the atoms, at a fixed lattice. The learned potential PET-MAD proposed the forms. Each defect is in its lowest held charge, and a group such as OH is whole unless a note says otherwise. A layer's band edges are calculated apart, in the same functional on a k-mesh, and lined up by the potential at its inner atoms. They are the bulk material's, and lack a thin layer's confinement, though a monolayer's are those of the lone sheet. A crystal's have r²SCAN's shift from spin–orbit coupling, which nothing else has, and a glass's lie in the tails of its bands. Against 10 measured activation energies of H₂'s reaction with dangling bonds and of the H's loss, with zero-point terms, HSE06 was 0.35 eV off on average (16% of their size). That missed our marks, but beat predicting no change between like cases. The others' mean misses were: HISS 0.36 eV (17%), r²SCAN 0.39 eV (18%). At the Si and Ge of a channel, its barriers counted from H₂ in the gas were on average 0.33 eV too low (21%), and its energies to free an H atom 0.48 eV too high (18%). Some of the measured barriers count from H₂ dissolved in the oxide, which could move that first error by 0.1 eV (6%) either way. Those are all in Si, SiGe, SiC or SiO₂, and no other material's, passivant's or step's energy was checked. r²SCAN's anharmonic X–H stretches were on average 2.6% from 12 measured ones, some of them on free surfaces. That failed our check, as it did no better between like cases than predicting no change. Against 10 measured levels of dangling bonds at Si and SiC under SiO₂, HSE06 was 0.58 eV off on average (28% of the gap). That failed our check, as it did no better between like cases than predicting no change. On Si its +1/0 levels were on average 0.31 eV too low (28%), and its 0/−1 levels 0.13 eV too high (12%). On SiC those of a C adatom over a second-layer C, which may not be the measured centre, were 2.01 eV too high (62%). Against 46 measured levels of main-group defects in bulk crystals, placed in the middle of such stacks' channels, HSE06 gave a value for 43, and was 0.13 eV off on average (7% of the gap). That missed our marks, but beat predicting no change between like cases. Against 24 measured levels of transition metals placed likewise, HSE06 was 0.18 eV off on average (13% of the gap). That passed our check. Against 9 measured levels in insulators, which are less surely assigned, HSE06 gave a value for 7, and was 0.54 eV off on average (8% of the insulator's calculated gap), mostly too low. That missed our marks, but beat predicting no change between like cases. Against 36 measured valence offsets at insulators, HSE06 was 0.73 eV off on average (36% of their size), mostly too low. That missed our marks, but beat predicting no change between like cases. HSE06's isotropic hyperfine couplings were a median of 22% from 9 measured ones. That missed our marks, but beat predicting no change between like cases."], "members": [{"member": "at a depth of 0.5 Å (O257, which was bonded to one Ga, one Hf and one Zn)", "note": "At mid-gap HSE06 has the charge +2 when bare, and 0 with the passivant.", "HSE06": -6.72, "HISS": -7.17, "r²SCAN": -7.86}, {"member": "at a depth of 2.9 Å (O227, which was bonded to two Ga and two In)", "note": "At mid-gap HSE06 has the charge +2 when bare, and 0 with the passivant. Bare: In HSE06's charge +2 the atoms that have moved or rebonded reach nearly or right across the cell, so that form may need its own periodic images. Bare: In HSE06's charge +2 the stack has rebonded well beyond the defect, and an atom over 5 Å away has moved by over 1 Å. Its energy and levels include that rearrangement.", "HSE06": -4.94, "HISS": -5.54, "r²SCAN": -6.11}, {"member": "at a depth of 6.4 Å (O65, which was bonded to two In, one Ga and one Zn)", "note": "At mid-gap HSE06 has the charge +2 when bare, and 0 with the passivant.", "HSE06": -3.4, "HISS": -3.68, "r²SCAN": -4.74}], "agreement": {"margin": 0.05, "all methods": {"on_each_member's_sign": {"agree": 3, "disagree": 0}, "on_each_pair's_order": {"agree": 3, "disagree": 0}}, "HISS against HSE06": {"on_each_member's_sign": {"agree": 3, "disagree": 0}, "on_each_pair's_order": {"agree": 3, "disagree": 0}, "mean_difference": -0.443, "mean_absolute_difference_as_percent_of_the_mean_size": 8.8, "mean_absolute_difference_in_changes_between_members_as_percent_of_their_mean_size": 9.6}, "r²SCAN against HSE06": {"on_each_member's_sign": {"agree": 3, "disagree": 0}, "on_each_pair's_order": {"agree": 3, "disagree": 0}, "mean_difference": -1.22, "mean_absolute_difference_as_percent_of_the_mean_size": 24.2, "mean_absolute_difference_in_changes_between_members_as_percent_of_their_mean_size": 6.0}}}]}